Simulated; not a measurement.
{"formula": "AlP", "space_group": "F-43m", "property": "a dopant's or impurity's charge states, levels and formation energy", "of": {"defect": "Ca on Al's site"}, "series": ["Guests on Al's site in AlP (F-43m)", "Ca on Al's site in different crystals"], "results": {"r²SCAN": {"method": {"name": "r²SCAN supercell at one k-point, searched from several starting structures in PBEsol, corrected for its size, and set against HSE06's band edges, with the energies of the states that are stable or nearly so from a larger supercell of 128 atoms", "program": "VASP 6.6.1 for the supercells and the alignment of the band edges, and our DFT code for the host's permittivities, gap in HSE06 and competing phases, with our own scripts for the search, the relaxations and the size correction", "known_error": "As it's run here, 23 levels of single acceptors were 0.20 eV from measured ones on average, or 48% of their mean depth, and mostly too deep. It gave no value for 1 more, which may be the harder ones. The tests of the method as it's run here weren't blind: the calculation, and our rules for which values count, were refined after results on those cases had been seen, though nothing was fitted to them. With earlier builds and no larger supercell, a blind test missed our pass mark on 15 acceptors, whose depths were 0.20 eV from measured ones on average (75% of the mean depth), and mostly too large. Localised holes have come out as much as 0.8 eV too deep, which for Zn in Ga₂O₃ was 108% of the measured depth. Formation energies were checked only for 8 interstitial 3d metals in Si, and were 0.43 eV (16%) from measured ones on average, and mostly too low.", "formation_energies": "They are VASP's, all lowered by 0.03 eV, which is our DFT code's difference from it on single points at a charge of −1, each with its own elements. That is because VASP's PAW files here are lighter."}, "values": {"host_band_gap_in_HSE06_eV": 2.28, "stable_charges": [1, 0, -1], "transition_levels": [{"charges": "+1/0", "above_valence_band_eV": null, "below_conduction_band_eV": null}, {"charges": "0/-1", "rests_on": "the carrier's orbital in the distorted cell without it, which avoids self-interaction", "above_valence_band_eV": 0.78, "below_conduction_band_eV": 1.5, "kind": "hole localised at the defect"}], "formation_energy_with_fermi_level_at_valence_band_top_eV": {"+1": 2.49, "0": 2.72, "-1": 3.51}, "formation_energy_with_fermi_level_in_mid_gap_eV": 2.37, "growth_for_these_energies": {"favours_the_defect": "most", "chemical_potentials_from_elements_at_0_K_eV": {"Ca": -2.4, "Al": -1.25}, "in_equilibrium_with": ["solid Ca₅P₈ from the Materials Project", "solid Ca₃Al₂P₄ from the Materials Project"]}, "unpaired_electrons": {"+1": 0, "0": 1, "-1": 0}}, "bader_charges": {"method": "Bader's partition of r²SCAN's density in our DFT code, on VASP's structures and spins, in units of e. They are usually much smaller than formal charges.", "by_the_cell's_charge": {"+1": {"guest": 1.43, "atom_that_it_replaces": 2.21, "nearest_neighbours": [{"element": "P", "count": 4, "mean_charge": -1.96, "in_the_perfect_crystal": -2.21}]}, "−1": {"guest": 1.4, "atom_that_it_replaces": 2.21, "nearest_neighbours": [{"element": "P", "count": 4, "mean_charge": -2.19, "in_the_perfect_crystal": -2.21}]}}}, "second_code": {"method": "Our DFT code repeated the stable states in r²SCAN as single points on VASP's structures and spins, with its own PAW files and its own energies of the elements. It then searched each for a lower electronic state, with the spin free and the atoms held. The structures, the band edges, any change in a larger supercell and any hydrogen-like estimate are taken from the first calculation, so those aren't checked. For a localised carrier only the closed shell at its structure was repeated, since its energy is taken from that.", "levels_above_valence_band": {"(0/−1)": {"VASP_eV": 0.78, "dft_eV": 0.77, "difference_as_percent_of_the_gap": -0.7}}, "formation_energy_from_the_elements_in_mid_gap": {"VASP_eV": 1.25, "dft_eV": 1.22, "difference_as_percent": -2.8}, "search_by_charge": {"+1": "It found no state more than 0.05 eV lower.", "−1": "It found no state more than 0.05 eV lower."}}}, "HSE06": {"method": {"name": "HSE06 supercell at one k-point, with the atoms relaxed from where r²SCAN left them after a search in PBEsol, and corrected for its size, with r²SCAN's changes of energy in a larger supercell of 128 atoms", "program": "Our DFT code, after the semilocal runs in VASP 6.6.1, with our own scripts for the search, the relaxations and the size correction", "known_error": "As it's run here, 22 levels of single acceptors were 0.12 eV from measured ones on average, or 29% of their mean depth. It gave no value for 2 more, which may be the harder ones. The tests of the method as it's run here weren't blind: the calculation, and our rules for which values count, were refined after results on those cases had been seen, though nothing was fitted to them. It usually binds a localised hole less deeply than the study in r²SCAN does."}, "values": {"host_band_gap_eV": 2.28, "stable_charges": [1, 0, -1], "transition_levels": [{"charges": "+1/0", "above_valence_band_eV": 0.21, "below_conduction_band_eV": 2.08}, {"charges": "0/-1", "above_valence_band_eV": 0.57, "below_conduction_band_eV": 1.71}]}, "second_code": {"method": "For a random sample, VASP repeated this study in HSE06 with its own PAW files, from the same structures of r²SCAN's, which it relaxed. It shares the host's gap, the step from the supercell's k-point to the valence-band top, the permittivity and r²SCAN's changes in a larger supercell. It tried only the spins that r²SCAN had, and made no search for a lower state.", "levels_above_valence_band": {"(+1/0)": {"dft_eV": 0.21, "VASP_eV": 0.21, "difference_as_percent_of_the_gap": 0.1}, "(0/−1)": {"dft_eV": 0.57, "VASP_eV": 0.58, "difference_as_percent_of_the_gap": 0.5}}, "formation_energy_from_the_elements_in_mid_gap": {"dft_eV": 1.33, "VASP_eV": 1.35, "difference_as_percent": 1.3}}}, "DD-RSH-CAM": {"method": {"name": "DD-RSH-CAM supercell at one k-point, with the atoms relaxed from where r²SCAN left them after a search in PBEsol, and corrected for its size, with r²SCAN's changes of energy in a larger supercell of 128 atoms", "program": "Our DFT code, after the semilocal runs in VASP 6.6.1, with our own scripts for the search, the relaxations and the size correction", "known_error": "As it's run here, 20 levels of single acceptors were 0.53 eV from measured ones on average, or 122% of their mean depth, and mostly too deep. We count that as a miss. It gave no value for 4 more, which may be the harder ones. The tests of the method as it's run here weren't blind: the calculation, and our rules for which values count, were refined after results on those cases had been seen, though nothing was fitted to them. Localised holes have come out over 1 eV too deep, which for Li in MgO is over 150% of the measured depth."}, "values": {"host_band_gap_eV": 2.49, "stable_charges": [1, 0, -1], "transition_levels": [{"charges": "+1/0", "above_valence_band_eV": 0.34, "below_conduction_band_eV": 2.15}, {"charges": "0/-1", "above_valence_band_eV": 0.72, "below_conduction_band_eV": 1.77}]}, "second_code": {"method": "For a random sample, VASP repeated this study in DD-RSH-CAM with its own PAW files, from the same structures of r²SCAN's, which it relaxed. It shares the host's gap, the step from the supercell's k-point to the valence-band top, the permittivity and r²SCAN's changes in a larger supercell. It tried only the spins that r²SCAN had, and made no search for a lower state.", "levels_above_valence_band": {"(+1/0)": {"dft_eV": 0.34, "VASP_eV": 0.32, "difference_as_percent_of_the_gap": -1.0}, "(0/−1)": {"dft_eV": 0.72, "VASP_eV": 0.73, "difference_as_percent_of_the_gap": 0.4}}}}}, "formation_energy_from_the_elements_in_mid_gap": {"about": "The guest comes from its element at 0 K, and any atom that it replaces returns to its own, so no compound limits their chemical potentials. The Fermi level is in the middle of HSE06's gap, and each method has its own lowest charge there. The elements have r²SCAN's structures and magnetic orders in each method, but for weak moments and moves worth under 0.05 eV, and any change that r²SCAN found in a larger supercell is added in each. Unless it's noted otherwise, the r²SCAN and rev-vdW-DF2 values are VASP's, shifted by our DFT code's difference from it on single points in r²SCAN. The HSE06 value comes from the same code and supercells as its levels, with no dispersion forces. The rev-vdW-DF2 value comes from single points in VASP on r²SCAN's structures and spins, at each charge within 0.5 eV of the lowest in r²SCAN. HSE06's and rev-vdW-DF2's formation energies haven't been checked against measurements.", "r²SCAN": {"program": "VASP, shifted towards our DFT code", "charge": -1, "energy_eV": 1.22}, "HSE06": {"program": "our DFT code", "charge": -1, "energy_eV": 1.33, "by_charge_with_fermi_level_at_valence_band_top_eV": {"+1": 1.7, "0": 1.91, "−1": 2.48}}, "rev-vdW-DF2": {"program": "VASP, shifted towards our DFT code", "charge": -1, "energy_eV": 1.22}, "agreement": {"on_the_sign": "they agree", "spread_eV": 0.11, "spread_as_percent_of_the_mean_size": 9}}, "explaining_quantities": {"about": "These are for the first supercell, and the charges that came out stable, except those whose energy is only an estimate. Each functional relaxes from the last one's structure, and stops once it's predicted to gain under 8 meV more (16 in r²SCAN, after its first step), so distances may be a few hundredths of an Å off its own minimum, or still the last one's. One k-point can split bonds that should be equal, by as much as 6% for a soft centre in a narrow gap, and so a splitting of that size doesn't show a real distortion. A guest's move off its site may be false too. Orbitals are Kohn–Sham ones at the supercell's one k-point, which misses the band edges, and count from that functional's own valence-band top with no correction for the cell's charge, so they aren't transition levels. The nearest atoms needn't all be bonded.", "host_band_edges_on_r²SCAN's_structure_with_the_mean_potentials_aligned": {"r²SCAN": {"valence_band_top_eV": 0.0, "conduction_band_bottom_eV": 1.93}, "HSE06": {"valence_band_top_eV": -0.3, "conduction_band_bottom_eV": 1.98}}, "host_static_permittivity_in_r²SCAN_principal_values": [9.5, 9.5, 9.5], "r²SCAN": {"moments_and_shares": "within VASP's atomic spheres", "nearest_atoms_of_the_replaced_atom_Å": {"P": [2.37, 2.37, 2.37, 2.37]}, "by_charge": {"+1": {"nearest_atoms_Å": {"P": [2.73, 2.74, 2.84, 2.84]}, "guest_off_its_site_Å": 0.94, "largest_move_of_a_host_atom_Å": 0.77, "the_cell's_moment_μB": 0, "highest_filled_orbital": {"eV": -0.01, "percent_on_the_guest": 8}, "lowest_empty_orbital": {"eV": 0.81, "percent_on_the_guest": 6}}, "0": {"nearest_atoms_Å": {"P": [2.65, 2.65, 2.71, 2.71]}, "guest_off_its_site_Å": 0.49, "largest_move_of_a_host_atom_Å": 0.54, "percent_of_the_trapped_carrier_on_the_guest": 10}, "-1": {"nearest_atoms_Å": {"P": [2.63, 2.63, 2.66, 2.67]}, "guest_off_its_site_Å": 0.12, "largest_move_of_a_host_atom_Å": 0.33, "the_cell's_moment_μB": 0, "highest_filled_orbital": {"eV": 0.4, "percent_on_the_guest": 11}, "lowest_empty_orbital": {"eV": 2.52, "percent_on_the_guest": 4}}}}, "HSE06": {"moments_and_shares": "Hirshfeld's and Voronoi's, in our DFT code", "nearest_atoms_of_the_replaced_atom_Å": {"P": [2.37, 2.37, 2.37, 2.37]}, "by_charge": {"+1": {"nearest_atoms_Å": {"P": [2.76, 2.78, 2.8, 2.8], "Al": [3.45]}, "guest_off_its_site_Å": 0.92, "largest_move_of_a_host_atom_Å": 0.8, "the_cell's_moment_μB": 0, "highest_filled_orbital": {"eV": -0.08, "percent_on_the_guest": 7}, "lowest_empty_orbital": {"eV": 1.29, "percent_on_the_guest": 7}}, "0": {"no_atom_moved_in_this_functional": true, "nearest_atoms_Å": {"P": [2.65, 2.65, 2.71, 2.71]}, "guest_off_its_site_Å": 0.49, "largest_move_of_a_host_atom_Å": 0.54, "the_cell's_moment_μB": 1, "moment_on_the_guest_μB": 0.09, "highest_filled_orbital": {"eV": 0.13, "percent_on_the_guest": 9}, "lowest_empty_orbital": {"eV": 1.06, "percent_on_the_guest": 8}}, "-1": {"nearest_atoms_Å": {"P": [2.61, 2.61, 2.64, 2.65]}, "guest_off_its_site_Å": 0.1, "largest_move_of_a_host_atom_Å": 0.29, "the_cell's_moment_μB": 0, "highest_filled_orbital": {"eV": 0.26, "percent_on_the_guest": 8}, "lowest_empty_orbital": {"eV": 2.9, "percent_on_the_guest": 2}}}}, "DD-RSH-CAM": {"moments_and_shares": "Hirshfeld's and Voronoi's, in our DFT code", "nearest_atoms_of_the_replaced_atom_Å": {"P": [2.37, 2.37, 2.37, 2.37]}, "by_charge": {"+1": {"nearest_atoms_Å": {"P": [2.77, 2.78, 2.8, 2.8], "Al": [3.45, 3.45, 3.46]}, "guest_off_its_site_Å": 0.92, "largest_move_of_a_host_atom_Å": 0.81, "the_cell's_moment_μB": 0, "highest_filled_orbital": {"eV": -0.07, "percent_on_the_guest": 7}, "lowest_empty_orbital": {"eV": 1.55, "percent_on_the_guest": 7}}, "0": {"nearest_atoms_Å": {"P": [2.65, 2.65, 2.7, 2.71]}, "guest_off_its_site_Å": 0.51, "largest_move_of_a_host_atom_Å": 0.54, "the_cell's_moment_μB": 1, "moment_on_the_guest_μB": 0.09, "highest_filled_orbital": {"eV": 0.13, "percent_on_the_guest": 9}, "lowest_empty_orbital": {"eV": 1.34, "percent_on_the_guest": 8}}, "-1": {"nearest_atoms_Å": {"P": [2.61, 2.61, 2.64, 2.65]}, "guest_off_its_site_Å": 0.1, "largest_move_of_a_host_atom_Å": 0.3, "the_cell's_moment_μB": 0, "highest_filled_orbital": {"eV": 0.27, "percent_on_the_guest": 8}, "lowest_empty_orbital": {"eV": 3.11, "percent_on_the_guest": 2}}}}}, "structure": {"host": {"relaxed_in": "r²SCAN", "relaxed_by": "our DFT code", "cell": {"a": 5.478}, "sites": [["Al", "4a", 0, 0, 0], ["P", "4c", 0.25, 0.25, 0.25]], "starting_structure": "a measured one from the Crystallography Open Database"}, "defect_in_r²SCAN": {"supercell_vectors_Å": [[-8.218, 0.0, 8.218], [0.0, 8.218, 8.218], [-8.218, 8.218, 0.0]], "the_16_nearest_atoms_from_the_guest_by_charge_Å": {"+1": [["P", 1.89, -0.62, -1.88], ["P", -1.88, -0.63, 1.9], ["P", 1.31, 2.16, 1.3], ["P", -1.29, 2.17, -1.31], ["Al", -2.92, -1.8, 0.07], ["Al", 0.09, -1.8, -2.93], ["Al", -0.06, -1.8, 2.93], ["Al", 2.94, -1.8, -0.07], ["P", -1.3, -2.92, -1.31], ["P", 1.32, -2.93, 1.31], ["Al", -2.71, 0.96, -2.72], ["Al", 2.73, 0.96, 2.71], ["Al", -2.85, 1.23, 2.85], ["Al", 2.88, 1.2, -2.87], ["P", -4.14, -0.38, -1.35], ["P", -1.33, -0.38, -4.15]], "0": [["P", 1.7, -1.11, -1.71], ["P", -1.72, -1.1, 1.7], ["P", 1.38, 1.87, 1.39], ["P", -1.4, 1.86, -1.39], ["Al", 2.83, -2.29, -0.02], ["Al", -0.04, -2.29, 2.84], ["Al", 0.01, -2.29, -2.85], ["Al", -2.85, -2.29, 0.02], ["Al", 2.72, 0.52, 2.73], ["Al", -2.75, 0.52, -2.73], ["P", 1.34, -3.54, 1.35], ["Al", 2.8, 0.6, -2.82], ["P", -1.36, -3.54, -1.35], ["Al", -2.83, 0.59, 2.81], ["Al", 2.69, 3.2, 0.02], ["Al", -0.04, 3.19, -2.7]], "-1": [["P", -1.58, -1.43, 1.54], ["P", 1.54, -1.43, -1.58], ["P", 1.49, 1.63, 1.48], ["P", -1.5, 1.61, -1.51], ["Al", -0.04, -2.66, 2.75], ["Al", 2.76, -2.65, -0.05], ["Al", -2.79, -2.65, 0.0], ["Al", 0.01, -2.65, -2.79], ["Al", 2.74, 0.14, 2.73], ["Al", -2.76, 0.14, -2.77], ["Al", -2.79, 0.1, 2.74], ["Al", 2.75, 0.1, -2.79], ["Al", 0.0, 2.87, 2.72], ["Al", 2.73, 2.87, -0.01], ["Al", -2.76, 2.86, -0.04], ["Al", -0.03, 2.85, -2.76]]}}}, "notes": {"on all the methods": ["Charges from +1 to −1 were calculated, in a supercell of 54 atoms whose images lie 11.6 Å apart. There, at one mean-value k-point, away from Γ, VASP relaxed 33 defect structures with PBEsol, and then, with r²SCAN, the best at each charge that the defect held. A relaxation stops, often at its first step in the second functional, once it is predicted to gain under 4 meV more in the first or 8 meV in the second (16 after its first step), and that gain is counted. One that runs out of steps may have up to 50 meV left. The size correction (after Kumagai and Oba) uses a static permittivity of 9.5. Of the structures in PBEsol, 20 began from random distortions, at charges of +1, 0 and −1. Where PBEsol left other forms near the best there, the lowest few were relaxed in r²SCAN too. Last, three in PBEsol began from the best structure of a nearby charge. That stage found no clearly lower state that is counted. Since the first supercell's size can decide between close structures, two more of them, at a charge of +1, were relaxed in r²SCAN in a larger one too. No clearly lower state came of that.", "This Ca has no valence electron left to give once the defect's charge is −1, so at +1 the further holes are on the host's atoms.", "Only the nearest neighbours are listed, so longer bonds may be left out.", "Every value leaves out spin–orbit coupling, which in r²SCAN narrows the host's gap by 0.02 eV (1%).", "The host was relaxed with its symmetry kept. On a coarser k-mesh that both codes took, VASP's gap with the supercell's PAW files differs from our DFT code's in HSE06 by +0.004 eV (+0.2%), and in DD-RSH-CAM by +0.014 eV (+0.6%).", "DD-RSH-CAM's share of exact exchange comes from the electronic permittivity in r²SCAN, and wasn't made self-consistent. Fitted to the screening in the random-phase approximation on r²SCAN's bands, its inverse range is 1.23 Å⁻¹.", "The search can still miss a lower structure. In 91 settled defects of a random sample, twelve further random starting structures at each charge that they held lowered the least energy at some Fermi level by over 0.1 eV in 11, in r²SCAN's first supercell. The median of those falls was 0.4 eV (17% of the gap), and the largest 1.9 eV. Counting unstable charges too, 27 of 424 states fell by over 0.1 eV. This record's values include no such further random structures.", "To scale any error here, 0.1 eV is 4.4% of this crystal's gap in HSE06. The tests and other runs of ours that the methods' notes cite mostly used earlier builds of the programs."], "on r²SCAN": ["Aligned by the mean electrostatic potential, HSE06's valence-band top lies 0.30 eV below r²SCAN's, and its conduction-band bottom 0.05 eV above r²SCAN's, whose gap is 1.93 eV with the supercell's settings. Unless it is said below, a deep level stays put while those edges move, so its depth changes by that edge's shift.", "With r²SCAN, VASP also relaxed the states that are stable or nearly so in a larger supercell, of 128 atoms whose images lie 15.5 Å apart, and corrected them likewise. That changed their energies by +0.35 eV at +1, +0.05 eV at 0, +0.07 eV at 0 with the hole trapped and −0.17 eV at −1. The results include those changes, while the structures are the first cell's. Any other charge takes the change of the nearest one that was repeated without a trapped carrier. Counting from the valence-band top, the first cell alone gave (+1/0) unsettled at 0.51 eV; (0/−1) at 1.02 eV. A still larger cell might move (0/−1) and the formation energy by up to as much again, either way.", "The level (+1/0) isn't settled, since if the localised hole comes out too deep, it comes out too near the valence band. The crossing (+1/−1) doesn't depend on that, and lies 0.51 eV above the valence-band top. At the level (0/−1) the hole is localised on and around one P (one with 3 Al and 1 Ca neighbours). Its energy is taken from the orbital that it empties, in the distorted cell with that orbital filled, since r²SCAN would spread it out, and moves with the valence-band top from r²SCAN to HSE06.", "At a charge of −1, it has 4 P at 2.63 to 2.67 Å, where Al had 4 P at 2.37 Å. At a charge of +1, it has 4 P at 2.73 to 2.84 Å, where Al had 4 P at 2.37 Å, and lies 0.9 Å off the site, and 2 P atoms have moved 0.7 to 0.8 Å away from the defect's site. At a charge of 0 the defect has the localised hole. 28% of its orbital is on one P, with 42% in all on two more P and 10% on one Ca, up to 4.8 Å away. The first P's 3 bonds to Al, of 2.30 Å, lengthen by between 0.01 and 0.05 Å, and its bond to Ca, of 2.63 Å, lengthens by 0.03 Å.", "The following capture's numbers are only for information, and aren't settled, since the carrier is loosely trapped, and in an earlier test in GaN such a one's emission came out 0.8 eV too low, or 23% of its gap. At a charge of 0 the defect can capture an electron from the conduction-band bottom, which frees 1.50 eV. The atoms then move, by 3.8 amu^½ Å in mass-weighted distance, and give 0.25 eV to phonons, so the emission peaks at 1.25 eV. That relaxation includes its change of −0.11 eV from the first supercell to the larger one in r²SCAN, since that cell changed the two charges' energies unequally. Of the first supercell's 0.36 eV, 0.05 eV is the correction for the cell's size, mostly for the ions' polarisation beyond it. The motion and its forces are only those within the cell. By the forces that set off that motion, the phonons' mean energy is 34 meV, and so the Huang–Rhys factor is 7.3. That makes the band 0.22 eV wide at half its height in the cold, and 0.29 eV at 300 K. The two states' parabolas cross 1.6 eV up, which is the classical barrier to capture without light. Any error in HSE06's gap passes into these energies.", "These numbers aren't settled, and are only for information. Counted from the valence-band top, the runs put the level (+1/0) at 0.23 eV.", "In GaN, two holes that spread as far over their neighbours as this one still came out about 0.2 eV too deep, or 6% of its gap, in the larger supercell. The charge 0 is stable by only 0.28 eV, which is within this method's error, so it may not be stable at all.", "The chemical potentials rest on energies at 0 K in r²SCAN, by our DFT code, of the elements, the host and any competing phases, each relaxed within its symmetry and searched for lower magnetic states in small cells. Those phases were picked from lists of known and predicted crystals by earlier calculations and learned potentials' estimates, so one may have been missed. Unmeasured cells that seem to be only the host with a little of the guest weren't counted."], "on HSE06": ["Our DFT code then relaxed the perfect cell and four of the defect's structures in HSE06, on the same lattice. The perfect cell's atoms hardly moved. The valence-band top is the perfect cell's highest level, moved by HSE06's step from its k-point to the true top, and the gap of 2.3 eV is HSE06's by our DFT code.", "At each structure's end our DFT code searched for a lower electronic state, with the net spin free. The atoms were held in that search, so it can miss a state that is lower only once they have moved. For the states that count it found none more than 0.03 eV lower.", "With r²SCAN, VASP also relaxed the states that are stable or nearly so in a larger supercell, of 128 atoms whose images lie 15.5 Å apart, and corrected them likewise. That changed their energies by +0.35 eV at +1, +0.07 eV at 0 and −0.17 eV at −1. HSE06 wasn't run in that cell, and its energies at those charges are given the same changes. A still larger cell might move a level by up to as much again, either way. Any other charge takes the change of the nearest one that was repeated without a trapped carrier. Where its own hole is spread and not trapped, that state takes the change of the one without it.", "Counting from the valence-band top, the study from r²SCAN's energies, in the same gap, has (+1/0) unsettled at 0.23 eV; (0/−1) at 0.78 eV. That study's energy at a charge of 0 isn't plain r²SCAN's, whose self-interaction tends to spread a carrier. The trapped hole's energy is taken from its orbital, as calculated in the same structure without that carrier.", "At a charge of −1, it has 4 P at 2.61 to 2.65 Å, where Al had 4 P at 2.37 Å. At a charge of 0, with one unpaired electron and 65% of the atoms' spin on three P, it has 4 P at 2.65 to 2.71 Å, where Al had 4 P at 2.37 Å, and lies 0.5 Å off the site. At a charge of +1, it has 4 P at 2.76 to 2.80 Å, where Al had 4 P at 2.37 Å, and lies 0.9 Å off the site, and 2 P atoms have moved 0.8 Å away from the defect's site.", "The defect's own relaxation in HSE06 gained 0.02 eV at +1, 0.00 eV at 0 and 0.00 eV at −1. With self-interaction taken out, the study in r²SCAN traps a hole 0.78 eV from the valence-band top, at a charge of 0. Methods can differ by half an eV or more on such a carrier, even on one structure.", "That relaxation includes its change of −0.11 eV from the first supercell to the larger one in r²SCAN, since that cell changed the two charges' energies unequally. Of the first supercell's 0.35 eV, 0.04 eV is the correction for the cell's size, mostly for the ions' polarisation beyond it. The motion and its forces are only those within the cell. By the forces that set off that motion, the phonons' mean energy is 34 meV. That makes the band 0.21 eV wide at half its height in the cold, and 0.28 eV at 300 K. The two states' parabolas cross 2.2 eV up, which is the classical barrier to capture without light. Any error in HSE06's gap passes into these energies. Stiff modes rule the phonons' mean energy, and far softer ones the atoms' motion, so that Huang–Rhys factor can't be trusted. This hybrid's light, as it's calculated here, wasn't checked against measurement."], "on DD-RSH-CAM": ["Our DFT code then relaxed the perfect cell and four of the defect's structures in DD-RSH-CAM, on the same lattice. The perfect cell's atoms hardly moved. The valence-band top is the perfect cell's highest level, moved by DD-RSH-CAM's step from its k-point to the true top, and the gap of 2.5 eV is DD-RSH-CAM's by our DFT code. DD-RSH-CAM's share of exact exchange falls from 100% at short range to 14% at long range, which is the inverse of the crystal's electronic permittivity, and is half way between at 0.4 Å.", "At each structure's end our DFT code searched for a lower electronic state, with the net spin free. The atoms were held in that search, so it can miss a state that is lower only once they have moved. For the states that count it found none more than 0.03 eV lower.", "With r²SCAN, VASP also relaxed the states that are stable or nearly so in a larger supercell, of 128 atoms whose images lie 15.5 Å apart, and corrected them likewise. That changed their energies by +0.35 eV at +1, +0.07 eV at 0 and −0.17 eV at −1. DD-RSH-CAM wasn't run in that cell, and its energies at those charges are given the same changes. A still larger cell might move a level by up to as much again, either way. Any other charge takes the change of the nearest one that was repeated without a trapped carrier. Where its own hole is spread and not trapped, that state takes the change of the one without it.", "Counting from the valence-band top, the study from r²SCAN's energies, in HSE06's gap of 2.3 eV, has (+1/0) unsettled at 0.23 eV; (0/−1) at 0.78 eV. That puts (0/−1) 1.50 eV below HSE06's conduction-band bottom. That study's energy at a charge of 0 isn't plain r²SCAN's, whose self-interaction tends to spread a carrier. The trapped hole's energy is taken from its orbital, as calculated in the same structure without that carrier.", "At a charge of −1, it has 4 P at 2.61 to 2.65 Å, where Al had 4 P at 2.37 Å. At a charge of 0, with one unpaired electron and 66% of the atoms' spin on three P, it has 4 P at 2.65 to 2.71 Å, where Al had 4 P at 2.37 Å, and lies 0.5 Å off the site. At a charge of +1, it has 4 P at 2.77 to 2.80 Å, where Al had 4 P at 2.37 Å, and lies 0.9 Å off the site, and 2 P atoms have moved 0.8 Å away from the defect's site.", "The defect's own relaxation in DD-RSH-CAM gained 0.02 eV at +1, 0.00 eV at 0 and 0.00 eV at −1. With self-interaction taken out, the study in r²SCAN traps a hole 0.78 eV from the valence-band top, at a charge of 0. Methods can differ by half an eV or more on such a carrier, even on one structure.", "That relaxation includes its change of −0.11 eV from the first supercell to the larger one in r²SCAN, since that cell changed the two charges' energies unequally. Of the first supercell's 0.36 eV, 0.04 eV is the correction for the cell's size, mostly for the ions' polarisation beyond it. The motion and its forces are only those within the cell. By the forces that set off that motion, the phonons' mean energy is 34 meV. That makes the band 0.22 eV wide at half its height in the cold, and 0.28 eV at 300 K. The two states' parabolas cross 2.3 eV up, which is the classical barrier to capture without light. Any error in DD-RSH-CAM's gap passes into these energies. Stiff modes rule the phonons' mean energy, and far softer ones the atoms' motion, so that Huang–Rhys factor can't be trusted. This hybrid's light, as it's calculated here, wasn't checked against measurement."]}, "run_times": ["HSE06 single point, with a search for lower states, in our DFT code, 2 runs (54 atoms): 42 to 66 s each on 8 vCPUs (AMD EPYC, Intel Xeon).", "HSE06 relaxation, with a search for lower states, in our DFT code, 5 runs (54 atoms): 26 to 437 s each on 8 vCPUs (AMD EPYC, Intel Xeon).", "HSE06 band edges of the host in our DFT code (2 atoms): 4 s on 16 vCPUs (AMD EPYC).", "DD-RSH-CAM single point, with a search for lower states, in our DFT code, 2 runs (54 atoms): 87 to 108 s each on 8 vCPUs (AMD EPYC, Intel Xeon).", "DD-RSH-CAM relaxation, with a search for lower states, in our DFT code, 5 runs (54 atoms): 34 to 459 s each on 8 vCPUs (AMD EPYC, Intel Xeon).", "DD-RSH-CAM band edges of the host in our DFT code (2 atoms): 5 s on 16 vCPUs (AMD EPYC).", "HSE06 single point of a reference in our DFT code, 2 runs (1 atoms): 11 to 12 s each on 8 vCPUs (AMD EPYC).", "r²SCAN single point, with a search for lower states, in our DFT code, 4 runs (54 atoms): 15 to 81 s each on 8 vCPUs (AMD EPYC, Intel Xeon).", "r²SCAN single point of a reference in our DFT code, 2 runs (1 atoms): 3 s each on 8 vCPUs (AMD EPYC)."]}